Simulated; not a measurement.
{"formula": "V3Rh", "space_group": "Immm", "property": "electric field gradients and quadrupole couplings", "method": {"name": "r²SCAN", "program": "dft", "known_error": "In our tests on 74 crystals, none a known magnet or with a U, 83 quadrupole couplings lay typically 10% from the measured ones, but small ones can be far off, and in four salts with nearly degenerate d orbitals Fe's Mössbauer splittings were mostly 1.6 to 3 times too large."}, "notes": ["The gradients are for atoms at rest. Vzz is the tensor's principal value of largest size. A coupling is the size of eQVzz/h, for the isotope's tabulated quadrupole moment Q (Stone, IAEA, INDC(NDS)-0833, 2021). A site's number counts its element's sites in the structure's order.", "The gradients are those of the magnetic state, whose order, uneven filling of the orbitals or slight distortion can give a site a gradient or an asymmetry that the structure's symmetry forbids. Where it makes a site's atoms differ, the largest is given. An NQR line leaves out the hyperfine field of that order, which would split it."], "caution": "Some of these results are doubtful; see the notes after them.", "structure": {"cell": {"a": 2.953, "b": 4.253, "c": 8.439}, "sites": [["V", "2a", 0, 0, 0], ["V", "4j", 0.5, 0, 0.2452], ["Rh", "2c", 0.5, 0.5, 0]], "relaxed_in": "r²SCAN", "starting_structure": "a calculated one from the Alexandria database"}, "values": {"sites": {"V1": {"Vzz_1e21_V_per_m2": 1.75, "asymmetry": 0.28, "Vzz_axis": "along b", "isotope": "51V", "quadrupole_coupling_size_MHz": 2.2, "highest_NQR_line_MHz": 0.469}, "V2": {"Vzz_1e21_V_per_m2": -2.09, "asymmetry": 0.29, "Vzz_axis": "along a", "isotope": "51V", "quadrupole_coupling_size_MHz": 2.63, "highest_NQR_line_MHz": 0.559}, "Rh": {"Vzz_1e21_V_per_m2": 9.32, "asymmetry": 0.24}}}, "ground_state": {"method": "r²SCAN", "program": "dft", "energy_above_hull_meV_per_atom": 70, "magnetic_order": "antiferromagnetic", "kind_of_order_is_decided_in_this_method": false}, "notes_on_the_results": {"notes": ["By Löwdin's projections, V1's d orbitals hold 3.94 electrons, and dxy + dx²−y² − (dxz + dyz)/2 − dz² is +0.32, with z along the axis of Vzz; V2's d orbitals hold 3.99 electrons, and dxy + dx²−y² − (dxz + dyz)/2 − dz² is −0.05, with z along the axis of Vzz. These counts move charge from anions to cations, so they compare only between sites with like neighbours, and to about 0.03 electron. A positive imbalance makes Vzz more positive, but uneven p orbitals, which aren't counted, often outweigh it.", "At Rh, a coarser mesh of k-points may change the gradient by up to a quarter, or by 0.04 × 10²¹ V/m² where it is small.", "The remaining notes are on the crystal's structure and ground state.", "The crystal lies 70 meV per atom above another structure of this formula, a measured one (COD 1538188) in space group Pm-3n.", "The magnetic order is undecided, since the lowest states are too close to rank with confidence. DFT often gives a metal weak moments that the real one lacks, so this one's may not be real."]}, "run_times": {"this_property": ["r²SCAN single point with electric field gradients, 2 runs (8 atoms, spin-polarised): 58 s (1,760 k-points) and 1.9 min (3,640 k-points) on 16 vCPUs (Intel Xeon).", "r²SCAN single point (8 atoms, 2,048 k-points, spin-polarised): 77 s on 16 vCPUs (Intel Xeon).", "Together these used 67 vCPU-minutes."]}}